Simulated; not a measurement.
{"formula": "Na3LaU2Se6", "space_group": "C2/m", "property": "effective masses", "method": {"name": "r²SCAN+rVV10 without spin–orbit coupling or phonons, as the bare bands' conductivity masses, averaged over each edge's carriers at 300 K", "program": "The DFT code and BoltzTraP2 26.3.1", "known_error": "We have no test on magnets or on f bands, whose masses depend strongly on the functional."}, "notes": ["A carrier's mass is the harmonic mean over directions.", "The distance to the next band is the least at one k-point, among the states within 0.1 eV of the edge.", "A density-of-states mass is that of one band with both spins which would hold as many carriers.", "The moments are held in their order, which a real crystal may have lost at 300 K. Another order, even of nearly the same energy, can halve or double a heavy mass.", "In reality an actinide's 5f bands are much changed by spin–orbit coupling and by correlation, which are left out, so the figures for any edge that is made of them are only a rough guide.", "Coordinates of k are in the reciprocal axes of the conventional cell.", "The remaining notes are on the crystal's structure and ground state.", "A partly filled 5f shell has several states in r²SCAN, and a calculation can end in one that is up to 0.1 eV per atom above the lowest, with another gap and another ranking of the magnetic orders.", "The ground state's moments on uranium are the spins alone, without the orbital moments that spin–orbit coupling brings. The real moments on uranium, and their order, may be quite different, or they may vanish.", "r²SCAN puts the filled 5f levels of uranium too high and the empty ones too low, so the real gap may be much wider than r²SCAN's.", "With spin–orbit coupling a gap in r²SCAN+rVV10 is usually too narrow, so it needn't be nearer the real one than the gap without.", "r²SCAN+rVV10 can choose the wrong magnetic order, or give one to a crystal that really has none."], "caution": "Some of these results are doubtful; see the notes after them.", "values": {"electron_mass_mₑ": 0.32, "electron_masses_by_direction_mₑ": {"along b": 0.26, "along a": 0.26, "normal to the ab plane": 0.63}, "electron_density_of_states_mass_mₑ": 0.6, "effective_density_of_conduction_states_at_300_K_per_cm3": 1.2e+19, "conduction_bottom_at": "zone-boundary point k = (0, 1, 0)", "distance_to_the_next_conduction_band_of_its_spin_eV": 0.4, "distance_to_the_conduction_bottom_of_the_other_spin_eV": 0.36, "hole_mass_mₑ": 2.5, "hole_masses_by_direction_mₑ": {"along a": 1.7, "along b": 1.8, "normal to the ab plane": 40}, "hole_density_of_states_mass_mₑ": 7.7, "effective_density_of_valence_states_at_300_K_per_cm3": 5.3e+20, "valence_top_at": "Γ", "distance_to_the_next_valence_band_of_its_spin_eV": 0.0, "distance_to_the_valence_top_of_the_other_spin_eV": 2.23}, "structure": {"cell": {"a": 7.389, "b": 12.799, "c": 7.302, "beta": 109.72}, "sites": [["Na", "2a", 0, 0, 0], ["Na", "4g", 0, 0.3343, 0], ["La", "2d", 0, 0.5, 0.5], ["U", "4h", 0, 0.1668, 0.5], ["Se", "4i", 0.2414, 0, 0.7416], ["Se", "8j", 0.2501, 0.1696, 0.2592]], "relaxed_in": "r²SCAN+rVV10", "starting_structure": "a calculated one from the Alexandria database"}, "ground_state": {"method": "r²SCAN+rVV10", "program": "dft", "energy_above_hull_meV_per_atom": 1, "magnetic_order": "ferromagnetic", "kind_of_order_is_decided_in_this_method": false}, "notes_on_the_results": {"notes": ["Spin–orbit coupling, which is left out, takes much of r²SCAN+rVV10's gap, so the real masses may be far from these, and even several times lighter.", "The gap of these bands, 0.17 eV, is well under HSE06's, 0.84, so a light band's mass is probably too light.", "The interpolation failed our checks on a uniform k-mesh of 180 points, so these masses are from one of 504, with any finer points near the band edges.", "The remaining notes are on the crystal's structure and ground state.", "The magnetic order is undecided, since an order that lay near or below parallel spins in rougher runs has no final run on this structure."]}, "run_times": {"this_property": ["r²SCAN+rVV10 single point with band energies, 10 runs (12 atoms, 5×5×5 k-mesh, spin-polarised): from 72 s (bands at 266 k-points) to 2.6 min (bands at 770 k-points) on 16 vCPUs, summing to 17 min.", "BoltzTraP2, band interpolation and Boltzmann transport (12 atoms, 9 bands, 625 irreducible k-points): 13 s on 4 vCPUs (AMD EPYC).", "BoltzTraP2, band interpolation and Boltzmann transport (12 atoms, 9 bands, 1,777 irreducible k-points): 30 s on 32 vCPUs (AMD EPYC).", "Together these used 4.9 vCPU-hours."]}}